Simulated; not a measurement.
{"material": "amorphous SiO₂/largely crystalline HfO₂ with an oxide layer of 75% Ta and 25% Mo", "family": "dipole layers between amorphous silica and largely crystalline hafnia", "design": {"dopant": "Mo", "codopant": "Ta", "share": 75}, "added_cations_1e14_per_cm2": {"Mo": 1.81, "Ta": 5.44}, "method": "Learned potentials made this structure. NEP89 quenched the two films, and PET-MAD relaxed them, and then, with every mass set to 25 u, melted the middle of the stack at 5000 K, held it at 3200 K for 4.5 ps, cooled it to 1400 K in 9 ps and then to 100 K, and relaxed it. r²SCAN at 500 eV (PAW, Γ point, dipole correction) then relaxed it for up to 12 steps, towards 0.12 eV/Å. Atoms tagged 0 stayed where the potentials put them, and those tagged 2 moved as one body. The undoped stacks' and crystalline oxides' values were calculated beforehand in the DFT code, with the same PAW files. A threshold shift is the vacuum step of a blank, which is the same stack with a layer of HfO₂, less this stack's.", "check_against_measurements": "This method missed its check: for six elements, differences between mean shifts were 0.32 V off, where 0.25 was allowed and predicting no change gives 0.44. That supports a large change's direction, and not its size. The other quantities are unchecked. No measured shift was compared for Mo.", "limits": "There is no silicon channel, gate metal or fixed charge, and the layer was put at the interface by hand. The potentials have no explicit long-range electrostatics. PET-MAD's energies favour large dipoles more than r²SCAN's do, so it probably exaggerates differences between layers. The slab's free faces can set its gap. The melt's height is fixed by an assumed volume for each oxide, which the added thickness mostly repeats.", "note": "This is one small glass. Its step scatters from glass to glass by 0.6 to 1.2 V, depending on the layer, so only the mean of many is a prediction. A state's shares are as the DFT code divides it among the atoms, and another division would give other shares.", "zero_of_the_shifts": "The blank only adds HfO₂ to HfO₂, which should shift nothing, yet its vacuum step lies 0.26 ± 0.05 V from that of the stack with no layer, for an unknown cause. So the zero of these shifts is unsure by about that much, and those from the blank were mostly more negative than the measured ones.", "threshold_shift_of_all_cells_V": {"mean": -0.332, "standard_error": 0.071, "cells": 123, "mean_from_the_stack_with_no_layer": -0.061}, "r2SCAN": {"vacuum_step_hafnia_less_silica_eV": -0.753, "slab_gap_eV": 3.067, "highest_filled_state_shares": {"O": 0.95, "Si": 0.0, "Hf": 0.05, "Ta": 0.0, "Mo": 0.0}, "lowest_empty_state_shares": {"O": 0.41, "Si": 0.01, "Hf": 0.0, "Ta": 0.06, "Mo": 0.52}, "threshold_shift_V": -0.664, "largest_force_left_eV_per_angstrom": 0.073, "dopants": {"Mo": {"effective_coordination_number": 3.62, "oxygen_bond_angstrom": 1.765, "share_of_its_oxygens_on_Si": 0.25, "share_of_its_oxygens_on_Hf": 0.0}, "Ta": {"effective_coordination_number": 4.83, "oxygen_bond_angstrom": 1.928, "share_of_its_oxygens_on_Si": 0.35, "share_of_its_oxygens_on_Hf": 0.38}}, "Si_O_Si_bridges": 42, "oxygens_on_one_Si": 12, "O_O_bonds": 0}, "structure_from_the_learned_potentials": {"cell_angstrom": [10.5, 10.5, 30.0], "elements": "O O O O O O Si O O O O O Si Si O O Si O O Si O O Si Si O O O Si O Si Si O O O O O Si O O O Si O O Si Si Si O Si Si Si Si Si O O Si Si O O O O O Si O O Si O O O O O O O Hf O Hf Hf O Hf Hf Hf O Hf O O O O O O O Hf Hf O Hf Hf O O O O Hf O O O Hf O O O O Hf O O O O O Hf O O O Hf Hf Hf O Hf O O O Hf Hf O O O O O O O O O O Hf Hf O O O Hf O O O O Ta Mo O Ta O O O O O O O O Ta Ta O O Ta O O O Ta O O O O Mo", "tags": "11011101000011110100001111110101011001101010001011111001111110011000000121112121222212212121211121221121211211122111211112222122112212222121112211111111111111111111111111111", "positions_angstrom": [[8.599, 2.443, 11.925], [3.263, 9.377, 12.35], [5.738, 10.232, 6.305], [6.185, 7.702, 14.233], [8.596, 8.506, 17.193], [4.412, 0.474, 10.655], [6.43, 6.566, 7.533], [2.191, 5.308, 11.738], [1.25, 0.537, 7.418], [0.655, 1.933, 5.298], [3.642, 8.702, 6.743], [6.142, 5.999, 9.055], [5.121, 2.668, 12.896], [5.269, 7.028, 10.01], [10.061, 1.34, 9.099], [5.678, 10.022, 12.904], [0.728, 7.141, 7.934], [2.302, 1.899, 9.407], [9.621, 7.134, 5.387], [8.644, 1.46, 8.272], [10.139, 5.967, 7.691], [3.02, 0.403, 5.625], [3.701, 5.48, 12.307], [8.76, 2.46, 17.385], [7.876, 8.735, 12.638], [10.482, 4.674, 19.243], [8.967, 8.224, 10.399], [0.744, 5.2, 12.462], [0.461, 9.756, 5.192], [6.732, 9.146, 13.708], [0.999, 1.764, 8.454], [4.63, 6.357, 11.323], [2.16, 6.698, 7.282], [0.824, 7.308, 9.526], [6.128, 2.248, 11.676], [4.944, 6.432, 6.819], [1.363, 0.512, 5.801], [7.712, 2.239, 9.407], [7.625, 0.1, 10.885], [7.773, 0.113, 8.046], [3.223, 0.543, 9.566], [8.379, 9.39, 5.876], [8.904, 4.178, 14.196], [7.14, 9.61, 6.933], [4.124, 10.233, 6.682], [3.674, 7.267, 7.454], [3.521, 6.217, 13.748], [10.28, 2.947, 6.282], [10.368, 7.492, 10.811], [7.655, 8.974, 11.024], [1.78, 9.618, 11.725], [7.499, 1.747, 10.956], [0.291, 3.646, 12.509], [0.056, 8.493, 7.338], [9.87, 8.713, 5.886], [4.337, 0.082, 12.236], [1.166, 0.243, 12.736], [0.752, 8.398, 11.828], [4.393, 4.049, 12.511], [9.778, 3.157, 16.393], [10.419, 9.795, 15.652], [9.252, 5.818, 6.335], [8.962, 2.128, 6.82], [6.266, 8.261, 10.488], [9.436, 3.02, 13.165], [9.746, 4.379, 5.691], [3.961, 7.389, 9.049], [6.796, 8.162, 7.596], [7.65, 5.815, 6.74], [4.055, 0.388, 8.176], [0.745, 3.134, 7.598], [2.063, 10.019, 10.161], [5.208, 6.649, 23.278], [8.683, 4.242, 20.987], [5.25, 0.318, 19.42], [8.669, 5.638, 19.355], [5.207, 2.765, 24.751], [7.014, 8.255, 20.686], [3.457, 4.061, 24.381], [1.958, 0.138, 19.124], [1.708, 2.766, 24.753], [6.959, 9.312, 24.378], [10.458, 0.282, 22.992], [6.957, 2.812, 22.796], [8.552, 0.803, 17.271], [5.21, 8.017, 24.749], [5.207, 10.458, 24.803], [3.599, 1.508, 19.124], [3.456, 2.81, 22.796], [1.712, 5.644, 19.54], [3.458, 9.312, 24.378], [8.721, 9.467, 21.045], [6.955, 4.061, 24.381], [10.395, 3.167, 20.682], [3.667, 9.499, 19.121], [1.751, 4.235, 21.0], [3.458, 0.284, 22.989], [5.338, 9.42, 20.917], [8.706, 6.648, 23.279], [10.461, 8.062, 22.792], [1.77, 9.395, 20.782], [7.068, 4.455, 19.178], [10.458, 9.309, 24.38], [1.553, 1.66, 20.89], [3.459, 5.534, 22.992], [9.739, 1.69, 14.084], [5.12, 1.684, 21.171], [1.707, 6.648, 23.276], [6.955, 6.958, 19.111], [7.305, 5.73, 12.417], [5.799, 2.782, 14.355], [8.708, 8.017, 24.75], [8.707, 10.458, 24.808], [6.869, 3.116, 20.701], [3.499, 6.669, 19.265], [0.158, 7.28, 18.939], [10.459, 2.809, 22.799], [8.643, 0.471, 19.64], [10.486, 8.414, 20.7], [3.341, 2.891, 20.603], [1.792, 1.723, 15.388], [5.209, 1.398, 23.278], [3.459, 8.061, 22.794], [1.707, 5.207, 24.804], [5.207, 5.208, 24.805], [5.35, 5.683, 19.212], [1.708, 1.398, 23.28], [8.709, 2.767, 24.754], [5.635, 0.001, 17.318], [4.991, 4.158, 20.523], [8.704, 5.207, 24.807], [6.956, 5.534, 22.991], [1.653, 6.921, 21.136], [6.961, 8.062, 22.793], [1.707, 8.016, 24.748], [6.96, 0.286, 22.991], [1.709, 10.457, 24.806], [3.562, 8.203, 20.664], [10.457, 4.061, 24.383], [4.042, 2.75, 16.47], [5.29, 6.896, 21.118], [8.801, 6.93, 21.012], [8.71, 1.399, 23.282], [10.455, 5.534, 22.993], [10.18, 6.079, 11.589], [8.875, 6.599, 14.732], [6.321, 5.14, 15.071], [2.233, 2.989, 17.042], [7.297, 6.202, 14.037], [0.837, 5.712, 14.026], [0.658, 0.584, 14.54], [10.325, 9.919, 19.09], [5.2, 4.956, 17.349], [3.999, 1.475, 12.984], [8.803, 1.691, 21.217], [7.254, 9.916, 15.018], [7.159, 9.642, 19.05], [7.237, 2.926, 16.956], [8.985, 5.507, 17.21], [7.331, 9.916, 16.908], [5.704, 3.615, 16.146], [1.283, 1.716, 17.964], [0.537, 6.964, 16.189], [9.986, 5.048, 15.754], [1.677, 9.337, 17.538], [1.352, 4.49, 16.285], [2.172, 8.574, 14.647], [0.079, 8.5, 17.238], [6.885, 1.629, 19.381], [2.743, 3.996, 18.668], [9.35, 2.398, 18.906], [3.235, 6.801, 16.392], [2.281, 6.912, 15.013]]}, "structure_after_r2SCAN": {"cell_angstrom": [10.5, 10.5, 30.0], "elements": "O O O O O O Si O O O O O Si Si O O Si O O Si O O Si Si O O O Si O Si Si O O O O O Si O O O Si O O Si Si Si O Si Si Si Si Si O O Si Si O O O O O Si O O Si O O O O O O O Hf O Hf Hf O Hf Hf Hf O Hf O O O O O O O Hf Hf O Hf Hf O O O O Hf O O O Hf O O O O Hf O O O O O Hf O O O Hf Hf Hf O Hf O O O Hf Hf O O O O O O O O O O Hf Hf O O O Hf O O O O Ta Mo O Ta O O O O O O O O Ta Ta O O Ta O O O Ta O O O O Mo", "tags": "11011101000011110100001111110101011001101010001011111001111110011000000121112121222212212121211121221121211211122111211112222122112212222121112211111111111111111111111111111", "positions_angstrom": [[8.579, 2.416, 11.876], [3.269, 9.327, 12.283], [5.738, 10.232, 6.305], [6.189, 7.627, 14.099], [8.643, 8.481, 17.119], [4.406, 0.452, 10.628], [6.43, 6.566, 7.533], [2.206, 5.262, 11.654], [1.25, 0.537, 7.418], [0.655, 1.933, 5.298], [3.642, 8.702, 6.743], [6.142, 5.999, 9.055], [5.122, 2.627, 12.84], [5.271, 7.021, 10.002], [10.06, 1.335, 9.093], [5.684, 9.978, 12.842], [0.728, 7.141, 7.934], [2.295, 1.887, 9.411], [9.621, 7.134, 5.387], [8.644, 1.46, 8.272], [10.139, 5.967, 7.691], [3.02, 0.403, 5.625], [3.698, 5.448, 12.261], [8.798, 2.418, 17.254], [7.902, 8.712, 12.565], [10.517, 4.628, 19.118], [8.975, 8.21, 10.33], [0.758, 5.157, 12.38], [0.461, 9.756, 5.192], [6.737, 9.081, 13.623], [0.999, 1.764, 8.454], [4.652, 6.318, 11.298], [2.16, 6.698, 7.282], [0.846, 7.301, 9.516], [6.1, 2.235, 11.594], [4.944, 6.432, 6.819], [1.363, 0.512, 5.801], [7.701, 2.252, 9.371], [7.625, 0.089, 10.824], [7.773, 0.113, 8.046], [3.215, 0.529, 9.552], [8.379, 9.39, 5.876], [8.933, 4.141, 14.103], [7.14, 9.61, 6.933], [4.124, 10.233, 6.682], [3.674, 7.267, 7.454], [3.502, 6.241, 13.664], [10.28, 2.947, 6.282], [10.368, 7.478, 10.782], [7.667, 8.964, 10.96], [1.787, 9.592, 11.665], [7.481, 1.733, 10.909], [0.304, 3.602, 12.413], [0.056, 8.493, 7.338], [9.87, 8.713, 5.886], [4.336, 0.04, 12.2], [1.206, 0.265, 12.622], [0.739, 8.39, 11.799], [4.38, 4.019, 12.514], [9.828, 3.116, 16.271], [10.417, 9.763, 15.547], [9.252, 5.818, 6.335], [8.962, 2.128, 6.82], [6.265, 8.26, 10.456], [9.46, 2.971, 13.09], [9.746, 4.379, 5.691], [3.961, 7.389, 9.049], [6.796, 8.162, 7.596], [7.65, 5.815, 6.74], [4.055, 0.388, 8.176], [0.745, 3.134, 7.598], [2.068, 9.974, 10.096], [5.243, 6.59, 23.134], [8.722, 4.186, 20.854], [5.271, 0.269, 19.294], [8.7, 5.583, 19.236], [5.242, 2.706, 24.607], [7.04, 8.2, 20.549], [3.492, 4.002, 24.237], [1.989, 0.106, 19.001], [1.743, 2.707, 24.61], [6.994, 9.253, 24.235], [10.493, 0.223, 22.849], [6.992, 2.752, 22.653], [8.579, 0.766, 17.124], [5.245, 7.958, 24.605], [5.242, 10.398, 24.659], [3.628, 1.47, 18.978], [3.49, 2.751, 22.652], [1.747, 5.593, 19.405], [3.493, 9.253, 24.235], [8.742, 9.42, 20.916], [6.99, 4.002, 24.237], [10.436, 3.118, 20.546], [3.694, 9.453, 18.988], [1.792, 4.187, 20.869], [3.493, 0.224, 22.845], [5.367, 9.362, 20.784], [8.74, 6.588, 23.135], [10.496, 8.003, 22.649], [1.8, 9.343, 20.642], [7.097, 4.406, 19.055], [10.493, 9.25, 24.236], [1.59, 1.606, 20.753], [3.494, 5.475, 22.848], [9.777, 1.639, 13.99], [5.149, 1.628, 21.026], [1.742, 6.588, 23.133], [6.982, 6.905, 18.974], [7.361, 5.699, 12.277], [5.857, 2.694, 14.268], [8.743, 7.957, 24.606], [8.742, 10.399, 24.664], [6.902, 3.063, 20.566], [3.531, 6.621, 19.135], [0.204, 7.242, 18.805], [10.493, 2.75, 22.655], [8.668, 0.416, 19.513], [10.515, 8.367, 20.571], [3.376, 2.848, 20.468], [1.812, 1.684, 15.303], [5.244, 1.339, 23.134], [3.494, 8.002, 22.65], [1.742, 5.148, 24.66], [5.242, 5.148, 24.662], [5.381, 5.632, 19.081], [1.742, 1.338, 23.137], [8.744, 2.708, 24.61], [5.67, 0.012, 17.202], [5.023, 4.1, 20.385], [8.739, 5.148, 24.663], [6.991, 5.474, 22.847], [1.681, 6.868, 20.997], [6.996, 8.003, 22.65], [1.742, 7.957, 24.604], [6.995, 0.226, 22.847], [1.743, 10.398, 24.662], [3.588, 8.151, 20.522], [10.492, 4.002, 24.239], [4.065, 2.729, 16.348], [5.326, 6.837, 20.973], [8.84, 6.882, 20.87], [8.744, 1.34, 23.138], [10.49, 5.475, 22.849], [10.189, 6.054, 11.533], [8.893, 6.549, 14.618], [6.332, 5.072, 14.911], [2.257, 2.954, 16.931], [7.326, 6.144, 13.906], [0.867, 5.67, 13.938], [0.7, 0.533, 14.446], [10.354, 9.875, 18.961], [5.24, 4.94, 17.203], [4.001, 1.433, 12.945], [8.85, 1.636, 21.077], [7.269, 9.836, 14.928], [7.178, 9.585, 18.919], [7.287, 2.909, 16.842], [9.016, 5.484, 17.091], [7.351, 9.874, 16.814], [5.741, 3.57, 16.036], [1.29, 1.718, 17.887], [0.548, 6.941, 16.068], [10.018, 5.016, 15.646], [1.703, 9.342, 17.396], [1.389, 4.484, 16.204], [2.096, 8.599, 14.514], [0.102, 8.486, 17.135], [6.919, 1.572, 19.259], [2.799, 3.96, 18.547], [9.362, 2.359, 18.778], [3.238, 6.879, 16.281], [2.266, 6.944, 14.914]]}, "run_times": ["melt and quench of 2 cells with the learned potential PET-MAD, 64 runs (173 atoms): 2,261 to 5,002 s each on 4 vCPUs (AMD EPYC, Intel Xeon).", "r²SCAN relaxation, 128 runs (173 atoms): 143 to 1,154 s each on 16 vCPUs (AMD EPYC, Intel Xeon).", "HSE06 single point, 4 runs (173 atoms): 465 to 1,065 s each on 16 vCPUs (AMD EPYC, Intel Xeon)."]}